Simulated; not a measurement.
{"material": "Ni₁₃In₉ with Cu on 4 of 13 Ni sites and Sb on 4 of 9 In sites", "family": "alloyed compounds of solder joints and wire bonds", "design": {"compound": "Ni13In9", "pad_additive": "Cu", "pad_percent": 30, "solder_additive": "Sb", "solder_percent": 50}, "formula": "Ni9Cu4In5Sb4", "started_from": "a structure of the plain compound from a list of calculated crystals, which a learned potential may have relaxed", "space_group_of_that_start": "C2/m", "method": "r²SCAN, at 0 K, with the cell and atoms relaxed and without spin–orbit coupling", "check_against_measurements": {"summary": "For plain compounds the change of volume passed its check against diffraction, where differences between two missed by 1.6 percentage points (root mean square, 106 crystals), or 2.1 for those of Fe and Co (19). So did an additive's effect on it in alloys without Fe or Co, missing by 0.8 in 10 series. The heat was compared with calorimetry on 52 crystals, and on 11 additions, whose effects it missed by 3.7 kJ for each mole of atoms, against a bar of 2.5, and the energy above rivals is unchecked.", "properties": {"change of volume": {"bar": "missed, with an error in an additive's effect of 1.01 percentage points in alloys with Fe or Co, the only ones that missed, against a bar of 1 and 1.7 for predicting no change", "least_change_taken_as_resolved": "2.2 percentage points"}, "heat of reaction": {"bar": "missed, with an error in a change of 11 kJ for each mole of atoms, against a bar of 8 and 27 for predicting no change", "least_change_taken_as_resolved": "11.1 kJ/mol of atoms"}}}, "warnings": "The compound is in the lowest of the ordered structures that were tried, which isn't always the one that is known, and it may form only when hot or under pressure. Most measured compounds of Cu, Ni, Fe and Co give out more heat than is calculated, so a positive heat needn't mean that one doesn't form. The rivals are the elements and a list of binary compounds, calculated in the same way, with no solid solutions or ternary compounds. Phonons aren't tested.", "volume_change_on_forming_from_the_solid_elements_percent": -16.73, "heat_of_formation_kJ_per_mole_of_atoms": -8.58, "energy_above_its_rivals_kJ_per_mole_of_atoms": 10.12, "rivals_lowest_mixture_by_shares_of_the_atoms": {"Cu": 0.182, "NiIn": 0.455, "NiSb": 0.364}, "largest_move_of_an_atom_on_relaxing_angstrom": 0.17, "largest_strain_of_the_cells_shape_percent": 1.4, "passes_the_test_of_stability": true, "test_of_stability": "On relaxing, no atom moves by over 0.6 Å and the cell's shape strains by at most 12%. The crystal also lies at most 5 kJ for each mole of atoms above its rivals, or, if the compound without additives already lies above its own rivals, at most 5 kJ more than that.", "volume_cubic_angstrom_per_atom": 15.072, "density_g_per_cm3": 9.232, "structure_before_relaxing": {"cell_angstrom": [[5.2645, -4.2245, 0.0], [5.2645, 4.2245, 0.0], [-5.2568, 0.0, 7.4373]], "symbols": ["In", "In", "Sb", "In", "Sb", "In", "Sb", "Sb", "In", "Ni", "Cu", "Ni", "Ni", "Ni", "Ni", "Cu", "Ni", "Ni", "Ni", "Ni", "Cu", "Cu"], "fractional_positions": [[0.82907, 0.24744, 0.8072], [0.17597, 0.17597, 0.61803], [0.28705, 0.28705, 0.33332], [0.24744, 0.82907, 0.8072], [0.71295, 0.71295, 0.66668], [0.5, 0.5, 0.0], [0.17093, 0.75256, 0.1928], [0.75256, 0.17093, 0.1928], [0.82403, 0.82403, 0.38197], [0.06191, 0.54636, 0.8436], [0.0, 0.5, 0.5], [0.54417, 0.54417, 0.32413], [0.54636, 0.06191, 0.8436], [0.45583, 0.45583, 0.67587], [0.73508, 0.26492, 0.5], [0.26065, 0.26065, 0.01965], [0.45364, 0.93809, 0.1564], [0.73935, 0.73935, 0.98035], [0.93809, 0.45364, 0.1564], [0.26492, 0.73508, 0.5], [0.0, 0.0, 0.0], [0.5, 0.0, 0.5]]}, "structure_after_relaxing": {"cell_angstrom": [[5.2705, -4.2652, -0.0417], [5.2705, 4.2652, -0.0417], [-5.3221, 0.0, 7.4173]], "symbols": ["In", "In", "Sb", "In", "Sb", "In", "Sb", "Sb", "In", "Ni", "Cu", "Ni", "Ni", "Ni", "Ni", "Cu", "Ni", "Ni", "Ni", "Ni", "Cu", "Cu"], "fractional_positions": [[0.82916, 0.26951, 0.80937], [0.1747, 0.1747, 0.63139], [0.29793, 0.29793, 0.33756], [0.26951, 0.82916, 0.80937], [0.69876, 0.69876, 0.66991], [0.50808, 0.50808, -0.00299], [0.16691, 0.72666, 0.18282], [0.72666, 0.16691, 0.18282], [0.82288, 0.82288, 0.38404], [0.06821, 0.56502, 0.8437], [0.00021, 0.49748, 0.50411], [0.53945, 0.53945, 0.32648], [0.56502, 0.06821, 0.8437], [0.45138, 0.45138, 0.66908], [0.73304, 0.25618, 0.49083], [0.26316, 0.26316, 0.01179], [0.43856, 0.93821, 0.16545], [0.74998, 0.74998, 0.98809], [0.93821, 0.43856, 0.16545], [0.25618, 0.73304, 0.49083], [0.00455, 0.00455, -0.00792], [0.49748, 0.00021, 0.50411]]}, "additives_sites": "One ordered arrangement, the lowest that the learned potential PET-MAD found on relaxing candidates. It also gave the starting volume.", "run_times": ["search of arrangements with the learned potential PET-MAD (22 atoms): 55 s on 16 vCPUs (Intel Xeon).", "r²SCAN relaxation of the cell, 2 runs (22 atoms): 705 to 1,389 s each on 16 vCPUs (AMD EPYC, Intel Xeon).", "r²SCAN bands in the DFT code (22 atoms): 110 s on 16 vCPUs (AMD EPYC)."]}